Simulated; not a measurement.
{"series": "XPS lines: the dangling bonds of one stack, in a stack of SiO₂ on stretched Si(001)", "what_changes": "its site. The atom with the hole differs too, as each member says", "about": "These values are gathered from the members' own records, and the series may have further members that aren't given here. A pair of members is compared in the methods that have both. The methods disagree on it if two put it in opposite orders, each by more than any stated margin, and it's otherwise too close to tell if one is within that margin. Signs are counted likewise. A percentage is null where the mean size is within the margin. Agreement between methods doesn't show that they're right.", "quantities": [{"quantity": "the change that the defect makes in an atom's O 1s binding energy, in eV, with the defect in charge −1", "methods_and_checks": ["XPS binding energies by ΔSCF in VASP 6.6.1, with plane waves to 420 eV and PAW potentials, in the screened hybrid HSE06, the meta-GGA r²SCAN and the GGA PBEsol, each self-consistent. A binding energy is the total energy with one core electron taken from one atom, less the ground state's, with the atoms held. The valence electrons relax about the hole. The hole is spherical and has no spin, and the other core electrons are frozen, so there are no multiplets, spin–orbit splittings, satellites or widths. The structures were relaxed beforehand in our DFT code's HSE06. The runs have the one k-point (¼, ¼, ¼). The electron leaves the cell, and the hole's periodic images are removed by this study's own solution of Komsa and Pasquarello's model, with the layers' calculated optical permittivities. That leaves a lone hole at its nearest interface, with the thick layer on each side going on for ever, and with any layer of under 8.5 Å between them as it is. No layer has free carriers. The defect has the lowest form that a search found near its site, from starts that were built by rule or proposed by learned potentials. It's named as it was built, and its bonds show what it became. Only a few of the added and near atoms have a hole. Most near ones were picked for a bond to an added atom or for the largest change of their potential in our DFT code, so they aren't typical. Each charge has the spin that a search for lower electronic states found in our DFT code, and keeps it with the hole. Of the charges that stayed at the defect, those given are up to three that HSE06 has lowest as the Fermi level crosses the gap of Si, with the one at its top, and the neutral one of a bare O vacancy. None under −4 was tried, and those over +4 only for some impurities and added protons. The defect's own images are removed by that model too, with static permittivities, and its cell is lined up with the clean stack at the far atoms. Each binding energy is calculated as a difference from the same line in a gas, and put on an absolute scale by the measured O 1s at 539.9 eV in H₂O (as given in Huang, J. Chem. Theory Comput., 20, 7990, 2024). A shift uses no measured value. The valence edge of Si is its bulk's, at the layer's middle in the clean stack, in each functional's own bands, and a crystal's includes spin–orbit coupling. Its distance from this cell's last filled level is our DFT code's, with r²SCAN's for PBEsol. A measurement from the Fermi level is higher by that level's height over the edge. Against measurements, this study's HSE06 values (r²SCAN's at metals) were off on average by 0.32 eV (28.4%) in 55 shifts of atoms at interfaces or defects (with the right sign in 50 of the 51 of 0.3 eV or more), 0.33 eV (12.1%) in 16 shifts between layers (with the right sign in 16 of the 16 of 0.3 eV or more) and 0.42 eV (42% of a typical shift of 1 eV) in 38 lines counted from another element's or from a metal's Fermi level. Our marks are 25% with nine right signs in ten for each of the first two groups, and 0.5 eV for the third. By those, the first misses. Without GeO₂'s values, whose miss led us to change Ge's PAW file, the first group was 0.29 eV (26.6%) off, and the first misses. 49 more measured values have no calculated one. A measured peak's assignment to a bonding is itself often inferred, and some were measured on another shell, as Ga's and Ge's 3d. Of the shifts in the first two groups, O's 12 were 0.50 eV (32.1%) off. As a test of the frozen core, HSE06's shifts between gas molecules were set against all-electron ΔSCF in PySCF: O 1s was, on average over 15 shifts, 0.02 eV (1%) off. Each value is one atom's, in one small model, and atoms of one bonding differ by a few tenths of an eV in a glass. The core is frozen but for the hole."], "members": [{"member": "a dangling bond on O, backed by one Si (built at H115), 5.5 Å into the amorphous SiO₂ from interface 1: O114, 0.0 Å from the defect's centre, with bonds to one Si", "HSE06": -5.15, "r²SCAN": -5.09, "PBEsol": -4.85}, {"member": "a dangling bond on Si, backed by three Si (a centre of the Pb family) (built at H106), 0.7 Å into the Si from interface 1: O174, 3.1 Å from the defect's centre, with bonds to two Si", "HSE06": -0.72, "r²SCAN": -0.7, "PBEsol": -0.62}], "agreement": {"margin": 0.1, "all methods": {"on_each_member's_sign": {"agree": 2, "disagree": 0}, "on_each_pair's_order": {"agree": 1, "disagree": 0}}, "r²SCAN against HSE06": {"on_each_member's_sign": {"agree": 2, "disagree": 0}, "on_each_pair's_order": {"agree": 1, "disagree": 0}, "mean_difference": 0.04, "mean_absolute_difference_as_percent_of_the_mean_size": 1.4, "mean_absolute_difference_in_changes_between_members_as_percent_of_their_mean_size": 0.9}, "PBEsol against HSE06": {"on_each_member's_sign": {"agree": 2, "disagree": 0}, "on_each_pair's_order": {"agree": 1, "disagree": 0}, "mean_difference": 0.2, "mean_absolute_difference_as_percent_of_the_mean_size": 6.8, "mean_absolute_difference_in_changes_between_members_as_percent_of_their_mean_size": 4.5}}}, {"quantity": "the change that the defect makes in an atom's Si 2p binding energy, in eV, with the defect in charge −1", "methods_and_checks": ["XPS binding energies by ΔSCF in VASP 6.6.1, with plane waves to 420 eV and PAW potentials, in the screened hybrid HSE06, the meta-GGA r²SCAN and the GGA PBEsol, each self-consistent. A binding energy is the total energy with one core electron taken from one atom, less the ground state's, with the atoms held. The valence electrons relax about the hole. The hole is spherical and has no spin, and the other core electrons are frozen, so there are no multiplets, spin–orbit splittings, satellites or widths. The structures were relaxed beforehand in our DFT code's HSE06. The runs have the one k-point (¼, ¼, ¼). The electron leaves the cell, and the hole's periodic images are removed by this study's own solution of Komsa and Pasquarello's model, with the layers' calculated optical permittivities. That leaves a lone hole at its nearest interface, with the thick layer on each side going on for ever, and with any layer of under 8.5 Å between them as it is. No layer has free carriers. The defect has the lowest form that a search found near its site, from starts that were built by rule or proposed by learned potentials. It's named as it was built, and its bonds show what it became. Only a few of the added and near atoms have a hole. Most near ones were picked for a bond to an added atom or for the largest change of their potential in our DFT code, so they aren't typical. Each charge has the spin that a search for lower electronic states found in our DFT code, and keeps it with the hole. Of the charges that stayed at the defect, those given are up to three that HSE06 has lowest as the Fermi level crosses the gap of Si, with the one at its top, and the neutral one of a bare O vacancy. None under −4 was tried, and those over +4 only for some impurities and added protons. The defect's own images are removed by that model too, with static permittivities, and its cell is lined up with the clean stack at the far atoms. Each binding energy is calculated as a difference from the same line in a gas, and put on an absolute scale by the measured Si 2p at 107.3 eV in SiH₄ (as given in Ozaki, arXiv:1607.05544, 2016). A shift uses no measured value. The valence edge of Si is its bulk's, at the layer's middle in the clean stack, in each functional's own bands, and a crystal's includes spin–orbit coupling. Its distance from this cell's last filled level is our DFT code's, with r²SCAN's for PBEsol. A measurement from the Fermi level is higher by that level's height over the edge. Against measurements, this study's HSE06 values (r²SCAN's at metals) were off on average by 0.32 eV (28.4%) in 55 shifts of atoms at interfaces or defects (with the right sign in 50 of the 51 of 0.3 eV or more), 0.33 eV (12.1%) in 16 shifts between layers (with the right sign in 16 of the 16 of 0.3 eV or more) and 0.42 eV (42% of a typical shift of 1 eV) in 38 lines counted from another element's or from a metal's Fermi level. Our marks are 25% with nine right signs in ten for each of the first two groups, and 0.5 eV for the third. By those, the first misses. Without GeO₂'s values, whose miss led us to change Ge's PAW file, the first group was 0.29 eV (26.6%) off, and the first misses. 49 more measured values have no calculated one. A measured peak's assignment to a bonding is itself often inferred, and some were measured on another shell, as Ga's and Ge's 3d. Of the shifts in the first two groups, Si's 36 were 0.20 eV (10.8%) off. As a test of the frozen core, HSE06's shifts between gas molecules were set against all-electron ΔSCF in PySCF: Si 2p was, on average over 5 shifts, 0.26 eV (12%) too large. Each value is one atom's, in one small model, and atoms of one bonding differ by a few tenths of an eV in a glass. The core is frozen but for the hole."], "members": [{"member": "a dangling bond on O, backed by one Si (built at H115), 5.5 Å into the amorphous SiO₂ from interface 1: Si124, 1.5 Å from the defect's centre, with bonds to four O", "HSE06": -2.69, "r²SCAN": -2.66, "PBEsol": -2.56}, {"member": "a dangling bond on Si, backed by three Si (a centre of the Pb family) (built at H106), 0.7 Å into the Si from interface 1: Si100, 0.0 Å from the defect's centre, with bonds to three Si", "HSE06": -1.57, "r²SCAN": -1.56, "PBEsol": -1.33}], "agreement": {"margin": 0.1, "all methods": {"on_each_member's_sign": {"agree": 2, "disagree": 0}, "on_each_pair's_order": {"agree": 1, "disagree": 0}}, "r²SCAN against HSE06": {"on_each_member's_sign": {"agree": 2, "disagree": 0}, "on_each_pair's_order": {"agree": 1, "disagree": 0}, "mean_difference": 0.02, "mean_absolute_difference_as_percent_of_the_mean_size": 0.9, "mean_absolute_difference_in_changes_between_members_as_percent_of_their_mean_size": 1.8}, "PBEsol against HSE06": {"on_each_member's_sign": {"agree": 2, "disagree": 0}, "on_each_pair's_order": {"agree": 1, "disagree": 0}, "mean_difference": 0.185, "mean_absolute_difference_as_percent_of_the_mean_size": 8.7, "mean_absolute_difference_in_changes_between_members_as_percent_of_their_mean_size": 9.8}}}, {"quantity": "the change that the defect makes in an atom's O 1s binding energy, in eV, with the defect in charge 0", "methods_and_checks": ["XPS binding energies by ΔSCF in VASP 6.6.1, with plane waves to 420 eV and PAW potentials, in the screened hybrid HSE06, the meta-GGA r²SCAN and the GGA PBEsol, each self-consistent. A binding energy is the total energy with one core electron taken from one atom, less the ground state's, with the atoms held. The valence electrons relax about the hole. The hole is spherical and has no spin, and the other core electrons are frozen, so there are no multiplets, spin–orbit splittings, satellites or widths. The structures were relaxed beforehand in our DFT code's HSE06. The runs have the one k-point (¼, ¼, ¼). The electron leaves the cell, and the hole's periodic images are removed by this study's own solution of Komsa and Pasquarello's model, with the layers' calculated optical permittivities. That leaves a lone hole at its nearest interface, with the thick layer on each side going on for ever, and with any layer of under 8.5 Å between them as it is. No layer has free carriers. The defect has the lowest form that a search found near its site, from starts that were built by rule or proposed by learned potentials. It's named as it was built, and its bonds show what it became. Only a few of the added and near atoms have a hole. Most near ones were picked for a bond to an added atom or for the largest change of their potential in our DFT code, so they aren't typical. Each charge has the spin that a search for lower electronic states found in our DFT code, and keeps it with the hole. Of the charges that stayed at the defect, those given are up to three that HSE06 has lowest as the Fermi level crosses the gap of Si, with the one at its top, and the neutral one of a bare O vacancy. None under −4 was tried, and those over +4 only for some impurities and added protons. The defect's own images are removed by that model too, with static permittivities, and its cell is lined up with the clean stack at the far atoms. Each binding energy is calculated as a difference from the same line in a gas, and put on an absolute scale by the measured O 1s at 539.9 eV in H₂O (as given in Huang, J. Chem. Theory Comput., 20, 7990, 2024). A shift uses no measured value. The valence edge of Si is its bulk's, at the layer's middle in the clean stack, in each functional's own bands, and a crystal's includes spin–orbit coupling. Its distance from this cell's last filled level is our DFT code's, with r²SCAN's for PBEsol. A measurement from the Fermi level is higher by that level's height over the edge. Against measurements, this study's HSE06 values (r²SCAN's at metals) were off on average by 0.32 eV (28.4%) in 55 shifts of atoms at interfaces or defects (with the right sign in 50 of the 51 of 0.3 eV or more), 0.33 eV (12.1%) in 16 shifts between layers (with the right sign in 16 of the 16 of 0.3 eV or more) and 0.42 eV (42% of a typical shift of 1 eV) in 38 lines counted from another element's or from a metal's Fermi level. Our marks are 25% with nine right signs in ten for each of the first two groups, and 0.5 eV for the third. By those, the first misses. Without GeO₂'s values, whose miss led us to change Ge's PAW file, the first group was 0.29 eV (26.6%) off, and the first misses. 49 more measured values have no calculated one. A measured peak's assignment to a bonding is itself often inferred, and some were measured on another shell, as Ga's and Ge's 3d. Of the shifts in the first two groups, O's 12 were 0.50 eV (32.1%) off. As a test of the frozen core, HSE06's shifts between gas molecules were set against all-electron ΔSCF in PySCF: O 1s was, on average over 15 shifts, 0.02 eV (1%) off. Each value is one atom's, in one small model, and atoms of one bonding differ by a few tenths of an eV in a glass. The core is frozen but for the hole."], "members": [{"member": "a dangling bond on Si, backed by three Si (a centre of the Pb family) (built at H106), 0.9 Å into the Si from interface 1: O174, 3.1 Å from the defect's centre, with bonds to two Si", "HSE06": -0.01, "r²SCAN": -0.03, "PBEsol": -0.05}, {"member": "a dangling bond on Si, backed by three Si (a model of the Pb1 centre) (built at H109), 1.1 Å into the Si from interface 1: O108, 3.3 Å from the defect's centre, with bonds to two Si", "HSE06": -0.01, "r²SCAN": -0.02, "PBEsol": -0.02}, {"member": "a dangling bond on Si, backed by three Si (built at H110), 0.9 Å into the Si from interface 2: O186, 3.7 Å from the defect's centre, with bonds to two Si", "HSE06": 0.03, "r²SCAN": 0.02, "PBEsol": 0.0}, {"member": "a dangling bond on Si, backed by two Si and one O (built at H111), 0.8 Å into the Si from interface 2: O154, 1.6 Å from the defect's centre, with bonds to two Si", "HSE06": -0.05, "r²SCAN": -0.05, "PBEsol": -0.05}], "agreement": {"margin": 0.1, "all methods": {"on_each_member's_sign": {"agree": 0, "disagree": 0, "too_close_to_tell": 4}, "on_each_pair's_order": {"agree": 0, "disagree": 0, "too_close_to_tell": 6}}, "r²SCAN against HSE06": {"on_each_member's_sign": {"agree": 0, "disagree": 0, "too_close_to_tell": 4}, "on_each_pair's_order": {"agree": 0, "disagree": 0, "too_close_to_tell": 6}, "mean_difference": -0.01, "mean_absolute_difference_as_percent_of_the_mean_size": null, "mean_absolute_difference_in_changes_between_members_as_percent_of_their_mean_size": null}, "PBEsol against HSE06": {"on_each_member's_sign": {"agree": 0, "disagree": 0, "too_close_to_tell": 4}, "on_each_pair's_order": {"agree": 0, "disagree": 0, "too_close_to_tell": 6}, "mean_difference": -0.02, "mean_absolute_difference_as_percent_of_the_mean_size": null, "mean_absolute_difference_in_changes_between_members_as_percent_of_their_mean_size": null}}}, {"quantity": "the change that the defect makes in an atom's O 1s binding energy, in eV, with the defect in charge +1", "methods_and_checks": ["XPS binding energies by ΔSCF in VASP 6.6.1, with plane waves to 420 eV and PAW potentials, in the screened hybrid HSE06, the meta-GGA r²SCAN and the GGA PBEsol, each self-consistent. A binding energy is the total energy with one core electron taken from one atom, less the ground state's, with the atoms held. The valence electrons relax about the hole. The hole is spherical and has no spin, and the other core electrons are frozen, so there are no multiplets, spin–orbit splittings, satellites or widths. The structures were relaxed beforehand in our DFT code's HSE06. The runs have the one k-point (¼, ¼, ¼). The electron leaves the cell, and the hole's periodic images are removed by this study's own solution of Komsa and Pasquarello's model, with the layers' calculated optical permittivities. That leaves a lone hole at its nearest interface, with the thick layer on each side going on for ever, and with any layer of under 8.5 Å between them as it is. No layer has free carriers. The defect has the lowest form that a search found near its site, from starts that were built by rule or proposed by learned potentials. It's named as it was built, and its bonds show what it became. Only a few of the added and near atoms have a hole. Most near ones were picked for a bond to an added atom or for the largest change of their potential in our DFT code, so they aren't typical. Each charge has the spin that a search for lower electronic states found in our DFT code, and keeps it with the hole. Of the charges that stayed at the defect, those given are up to three that HSE06 has lowest as the Fermi level crosses the gap of Si, with the one at its top, and the neutral one of a bare O vacancy. None under −4 was tried, and those over +4 only for some impurities and added protons. The defect's own images are removed by that model too, with static permittivities, and its cell is lined up with the clean stack at the far atoms. Each binding energy is calculated as a difference from the same line in a gas, and put on an absolute scale by the measured O 1s at 539.9 eV in H₂O (as given in Huang, J. Chem. Theory Comput., 20, 7990, 2024). A shift uses no measured value. The valence edge of Si is its bulk's, at the layer's middle in the clean stack, in each functional's own bands, and a crystal's includes spin–orbit coupling. Its distance from this cell's last filled level is our DFT code's, with r²SCAN's for PBEsol. A measurement from the Fermi level is higher by that level's height over the edge. Against measurements, this study's HSE06 values (r²SCAN's at metals) were off on average by 0.32 eV (28.4%) in 55 shifts of atoms at interfaces or defects (with the right sign in 50 of the 51 of 0.3 eV or more), 0.33 eV (12.1%) in 16 shifts between layers (with the right sign in 16 of the 16 of 0.3 eV or more) and 0.42 eV (42% of a typical shift of 1 eV) in 38 lines counted from another element's or from a metal's Fermi level. Our marks are 25% with nine right signs in ten for each of the first two groups, and 0.5 eV for the third. By those, the first misses. Without GeO₂'s values, whose miss led us to change Ge's PAW file, the first group was 0.29 eV (26.6%) off, and the first misses. 49 more measured values have no calculated one. A measured peak's assignment to a bonding is itself often inferred, and some were measured on another shell, as Ga's and Ge's 3d. Of the shifts in the first two groups, O's 12 were 0.50 eV (32.1%) off. As a test of the frozen core, HSE06's shifts between gas molecules were set against all-electron ΔSCF in PySCF: O 1s was, on average over 15 shifts, 0.02 eV (1%) off. Each value is one atom's, in one small model, and atoms of one bonding differ by a few tenths of an eV in a glass. The core is frozen but for the hole."], "members": [{"member": "a dangling bond on Si, backed by three Si (a model of the Pb1 centre) (built at H109), 1.4 Å into the Si from interface 1: O108, 3.3 Å from the defect's centre, with bonds to two Si", "HSE06": 0.55, "r²SCAN": 0.39}, {"member": "a dangling bond on Si, backed by two Si and one O (built at H111), 1.0 Å into the Si from interface 2: O154, 1.6 Å from the defect's centre, with bonds to two Si", "HSE06": 0.93}]}]}